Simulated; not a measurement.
{"formula": "Ba3Bi4O12", "space_group": "Im-3m", "property": "surface energy and work function", "of": {"face": "(3 1 0)", "terminations": ["half a plane of O, with O at 0.46 Å beneath it as cut", "half a plane of O, with 2 O at 0.12 Å and Ba2Bi2O2 at 0.77 Å beneath it as cut"]}, "method": {"name": "r²SCAN on a slab", "program": "dft", "known_error": "In our r²SCAN tests, work functions were 0.2 eV too low on average and up to 0.7 (37 faces of 16 crystals), and five elements' mean surface energies within 21% of measurement; compounds' are untested."}, "notes": ["The surface stress is rough: in our test on one face of a metal, it went from 0.8 to 1.9 N/m with the mesh and the thickness.", "The cut leaves half of one plane on each side, and a face that ends in a whole plane can have very different values.", "The cut breaks 17.3 Ba–O (2.89 to 3.03 Å) and 6.9 Bi–O (2.14 Å) bonds per nm², for the two new faces together.", "The slab's two sides differ, so its energy and stress are their means, and any pair of numbers is in the order of the terminations.", "The slab is bare and stoichiometric. A learned potential (PET-OMat) chose its cut and starting positions, from which r²SCAN relaxed it, with its middle held. A reconstruction may have been missed, and no other thickness was tried.", "The values leave out spin–orbit coupling."], "caution": "The crystal's structure or ground state is in some doubt; see the notes after the results.", "structure": {"cell": {"a": 8.556}, "sites": [["Ba", "6b", 0, 0.5, 0.5], ["Bi", "8c", 0.25, 0.25, 0.25], ["O", "24h", 0, 0.2612, 0.2612]], "relaxed_in": "r²SCAN", "starting_structure": "a calculated one from the Alexandria database", "slab": {"atoms": 76, "thickness_A": 10.8, "surface_cell": {"a": 8.56, "b": 14.19, "gamma": 107.5}}}, "values": {"mean_surface_energy_J_per_m2": 0.83, "work_function_eV": [4.67, 5.58], "mean_tensile_surface_stress_averaged_over_directions_N_per_m": 0.8, "outer_atoms_move_out_from_slab_middle_A": [{"O": -0.27}, {"O": -0.06}]}, "ground_state": {"method": "r²SCAN", "program": "dft", "energy_above_hull_meV_per_atom": 21, "magnetic_order": "none"}, "notes_on_the_results": {"notes": ["The slab has a gap of 0.12 eV, at whose middle the Fermi level is taken.", "Another cut of this face gives 0.8 J/m², as the mean of its two sides.", "The remaining notes are on the crystal's structure and ground state.", "The crystal's relaxation began in space group Im-3 with 19 atoms in the primitive cell, and ended within 0.03 Å of the higher symmetry of space group Im-3m.", "By the formula's charges, its Bi has a partly filled s shell, so in the real crystal those ions may split into two valences and open a gap. In our tests BaBiO₃, SrBiO₃ and BiO₂ were metals with one Bi site, but had gaps in lower forms with two."]}, "run_times": {"this_property": ["The learned potential PET-OMat, first guess at the structure, which DFT may not use (19 atoms): 8 s on 4 vCPUs (Intel Xeon).", "The learned potential PET-OMat, screening and relaxations of candidate slabs, 4 runs: from 71 s (at most 112 atoms, 1 face) to 6.5 min (at most 112 atoms, 6 faces) on 16 vCPUs (AMD EPYC), summing to 12 min.", "r²SCAN relaxation in a fixed cell, 6 runs (cell with vacuum): from 32 s (38 atoms, 25 k-points, 6 steps) to 8.8 min (76 atoms, 15 k-points, 7 steps) on 16 vCPUs, summing to 15 min.", "r²SCAN single point, 9 runs: from 33 s (19 atoms, 672 k-points) to 3.1 min (38 atoms, 64 k-points, cell with vacuum) on 16 vCPUs, summing to 15 min.", "r²SCAN single point with band energies (76 atoms, 28 k-points, bands at 17 k-points, cell with vacuum): 10 min on 16 vCPUs (Intel Xeon).", "Together these used 14 vCPU-hours.", "These runs were for 6 cuts of its faces together."]}}